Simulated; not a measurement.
{"formula": "TlTaS3", "space_group": "Pnma", "property": "self-trapping of a carrier as a small polaron", "of": {"carrier": "hole"}, "method": {"name": "r²SCAN supercell at one k-point, searched from several distortions in PBEsol, with the carrier's self-interaction avoided by taking its energy from an orbital of the distorted, neutral cell and its forces from a run with a twentieth of it", "program": "VASP 6.6.1, with our DFT code for the permittivities", "known_error": "In 34 cases in oxides and halides, of which only three were free holes, it agreed with measurement on whether a carrier traps itself."}, "notes": ["A starting distortion around a single atom was calculated for S and Tl, and for no other element.", "Only a few of the crystal's bonds and sites were distorted, so a trap elsewhere isn't ruled out.", "The values leave out spin–orbit coupling."], "caution": "The crystal's structure or ground state is in some doubt; see the notes after the results.", "values": {"trapping_energy_eV": 0.0}, "structure": {"cell": {"a": 9.34, "b": 3.519, "c": 14.456}, "sites": [["Tl", "4c", 0.0253, 0.25, 0.1726], ["Ta", "4c", 0.3389, 0.25, 0.9305], ["S", "4c", 0.2461, 0.25, 0.7875], ["S", "4c", 0.3082, 0.25, 0.5], ["S", "4c", 0.479, 0.25, 0.0982]], "relaxed_in": "r²SCAN", "starting_structure": "a measured one from the Crystallography Open Database"}, "ground_state": {"method": "r²SCAN", "program": "our DFT code", "energy_above_hull_meV_per_atom": 0, "magnetic_order": "none"}, "notes_on_the_results": {"notes": ["The supercell has 60 atoms, and its images lie 10.0 Å apart. In that cell, at one mean-value k-point, away from Γ, VASP relaxed six starting distortions with PBEsol, and then with r²SCAN the lowest that stayed localised and the likeliest that didn't. In r²SCAN, at that k-point, the undistorted cell's highest filled orbital is 80% on S, 12% on Tl and 8% on Ta, counting only what lies within spheres about the atoms.", "No self-trapped hole was found. PBEsol kept the hole on and around one S (one with 3 Ta neighbours), but in r²SCAN it spread too far to count as localised. So the trapping energy is given as 0. A large polaron, wider than the cell, isn't ruled out.", "The remaining notes are on the crystal's structure and ground state.", "Without spin–orbit coupling, a narrow gap in r²SCAN of a compound of Sb, Te, Hg or Tl can be too wide as well as too narrow."]}, "run_times": {"this_property": ["Our DFT code, r²SCAN single point (20 atoms, 20 k-points): 9 s on 4 vCPUs (AMD EPYC).", "Our DFT code, r²SCAN single point (20 atoms, 84 k-points): 19 s on 4 vCPUs (AMD EPYC).", "Our DFT code, r²SCAN DFPT Γ-point phonons, permittivity and Born charges with their ground state (20 atoms, 84 k-points, 384-point k-mesh for the density and further k-points of its own for the field's response): 4.6 min on 16 vCPUs (AMD EPYC).", "Our DFT code, r²SCAN DFPT Γ-point phonons with their ground state (20 atoms, 330 k-points): 4.2 min on 16 vCPUs (AMD EPYC).", "pydefect, finite-size charge corrections, 4 runs: 5 to 13 s each on 4 vCPUs (AMD EPYC), summing to 33 s."]}}